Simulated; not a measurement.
{"formula": "Sc2Fe3Ir", "space_group": "P6_3/mmc", "property": "optical response and colour of a metal", "method": {"name": "r²SCAN", "program": "dft", "known_error": "In our tests on 21 metals, its reflectance near 633 nm missed the measured one by 4 percentage points in the median, but by 19 to 28 in copper, TiN and AuAl₂, and in an earlier test by 38 in VN."}, "notes": ["The spectrum is that of independent particles, without local fields or spin–orbit coupling. The free electrons' damping isn't calculated, but taken as 0.1 eV. The transitions between bands are smeared by 0.1 eV, and their lifetimes, which would smooth peaks and dips, are left out.", "A reflectance is a flat surface's at normal incidence, and the colour is that of its mirror reflection in daylight. They and ε are means over polarisations. The film is free-standing and has that mean ε, and the sunlight is AM1.5G. The sphere is far smaller than the wavelength, and a value for a range is a mean over photon energy. The dip is the lowest clear local minimum from 390 to 750 nm, and its place is only rough.", "These are the figures of the magnetic order that is given, and can change much with that order. The plasma energy and colour can be far off if the moments are false.", "The lowest plasmon is taken as the first energy at which ε₁ rises through zero with an ε₂ under 2, or under 5 if that zero is sharp. The strongest peak of energy loss can lie far higher. Over 8 eV ε₁ often grazes zero, so the plasmon can be many eV wide, and another zero could have counted. Its energy hasn't been tested against measurement.", "The remaining notes are on the crystal's structure and ground state.", "r²SCAN puts the magnetic metals Cr, Fe and Co too low in energy beside many of their compounds, so one that has been made can seem unstable, most of all where that element is among its competing phases.", "r²SCAN can give a metal moments that are too large, or that the real one lacks, and can choose the wrong order."], "structure": {"cell": {"a": 4.995, "c": 8.436}, "sites": [["Sc", "4f", "1/3", "2/3", 0.062], ["Fe", "6h", 0.8294, 0.6588, 0.25], ["Ir", "2a", 0, 0, 0]], "relaxed_in": "r²SCAN", "starting_structure": "a calculated one from the Alexandria database"}, "values": {"unscreened_plasma_energy_of_free_electrons_eV": 2.65, "least_unscreened_plasma_energy_over_polarisations_eV": 2.35, "polarisation_of_plasmon_and_onset": "along c", "lowest_plasmon_eV": 8.87, "interband_onset_eV": null, "reflectance_percent": {"450 nm": 48, "550 nm": 51, "633 nm": 60, "650 nm": 62}, "permittivity_at_633_nm": {"ε1": -6.3, "ε2": 20}, "dip_in_reflectance": {"wavelength_nm": 450, "reflectance_percent": 48}, "interband_ε2": {"0.5 eV": 50, "0.75 eV": 70, "1 eV": 45, "1.25 eV": 43, "1.5 eV": 37, "2 eV": 18, "3 eV": 17, "5 eV": 8.7}, "plasmonic_quality_−ε1/ε2_at_633_nm": 0.32, "colour_CIELAB": {"L*": 77, "a*": 5, "b*": 4, "C*": 6}, "sunlight_absorbed_by_an_opaque_piece_percent": 40, "daylight_through_a_10_nm_film_percent": 26, "width_of_hyperbolic_range_eV": 0.0, "absorption_of_a_small_sphere_in_water_um2_per_um3": {"400 to 700 nm": 14, "700 to 1350 nm": 3.8}, "mean_interband_ε2_from_800_to_2500_nm": 50}, "ground_state": {"method": "r²SCAN", "program": "dft", "energy_above_hull_meV_per_atom": 40, "magnetic_order": "ferrimagnetic"}, "notes_on_the_results": {"notes": ["The free electrons' plasma energy is 2.65 eV (2.4 across c and 3.2 along c). The plasmon is given for light polarised along c, where the crystal conducts best. That polarisation's ε₁ first rises through zero at 0.47 eV, but with an ε₂ of 54 that is too damped to count as a plasmon. The lowest zero that is sharp, or has little loss, is the plasmon at 8.87 eV.", "Up to 8 eV, the mean ε₂ of the transitions between bands has a local peak of 71 at 0.7 eV. For light polarised along c, the ε₂ of the transitions between bands is already over 1 at 0.3 eV, the lowest energy that is looked at, so no onset is given. A clear window, in which it stays under 1 just above the plasmon, is looked for only where the plasmon lies under 5 eV.", "At 633 nm, depending on the polarisation, it reflects 59% across c and 63% along c, a contrast of 3 points by the unrounded values.", "The absorption of a small sphere of it in water has no strong, clear peak between 0.5 and 5 eV, but rises to 61 μm² per μm³ by 5 eV. The sphere's plasmon needs ε₁ near −3.5 and a small ε₂.", "From 2.28 eV to 3.22 eV, ε₁ is negative for one polarisation and positive for another, and that is the widest of several such stretches. But to count as hyperbolic it has to be larger in size than ε₂ in both, and no such range is 0.05 eV wide. Within that stretch it comes nearest at 3.02 eV, where ε is 3.4 + 18i across c and −2.9 + 16i along c.", "The remaining notes are on the crystal's structure and ground state.", "The crystal lies 40 meV per atom above another structure of this formula, one from Alexandria in space group R-3m."]}, "run_times": {"this_property": ["r²SCAN single point with independent-particle optics (12 atoms, 600 k-points, 210 bands, k·p interpolation between the k-points, spin-polarised): 2.8 min on 16 vCPUs (Intel Xeon)."]}}